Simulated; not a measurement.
{"formula": "Pt2SnO6", "space_group": "C2/m", "property": "relaxed structure and formation energy", "method": {"name": "r²SCAN+rVV10", "program": "our DFT code", "known_error": "On layered crystals in our tests, it missed measured formation enthalpies by 0.08 eV per atom and volumes by 1.9% on average. Its competing phases and elements may have used any of our builds. Put on one zero, their energies agreed within 0.13 meV per atom in nine of ten, but about one magnetic run in fifty ended in another state."}, "notes": ["A learned potential took the relaxation's first steps, and DFT finished it. No distortion of lower symmetry was looked for, except any that an order of spins or orbitals brings, so the crystal may be unstable against one.", "The values with spin–orbit coupling rest on a further run, with no atom moved. All the others leave it out. In our tests on six compounds, our DFT code and VASP differed by 0.01 eV per atom on average in the coupling's effect on the formation energy.", "The hull is built from a list of measured and predicted phases of these elements, in the same method. Most of those were relaxed by a learned potential and then loosely by DFT, which in a few left the potential's cell as it was.", "In our tests the cohesive energies of 22 transition metals missed by 0.4 eV per atom on average, and a compound carries its elements' errors in proportion.", "A label such as O1 counts that element's sites, in the structure's order.", "The formation energy is relative to fcc Pt, grey Sn and O₂ molecules.", "Our list of phases has no other structure of this formula, so none was compared.", "In our tests on compounds of Rh, Ir, Pd, Pt or Au with oxygen or a halogen, the gap in r²SCAN+rVV10 was typically 30 to 50% narrower than HSE06's, which may itself be too wide."], "values": {"formation_energy_eV_per_atom": -0.983, "energy_above_hull_meV_per_atom": 116, "cohesive_energy_eV_per_atom": 4.63, "band_gap_eV": 1.91, "gap_is_direct": false, "least_direct_gap_eV": 2.15, "density_g_per_cm3": 9.29, "volume_Å3_per_atom": 12.02, "magnetic_order": "none", "formation_energy_with_spin_orbit_eV_per_atom": -0.998, "band_gap_with_spin_orbit_eV": 1.92, "least_direct_gap_with_spin_orbit_eV": 2.15, "dimensions_of_bonding": 2, "is_polar": false, "nearest_neighbours_Å": {"Pt–O": 2.02, "Sn–O": 2.08}, "neighbours": {"Pt": "6 O (1 at 2.02, 3 at 2.03 and 2 at 2.04 Å) [PtO₆ octahedron, angles 78 to 102°]", "Sn": "6 O (4 at 2.08 and 2 at 2.11 Å) [SnO₆ octahedron, angles 78 to 102°]", "O1": "2 Pt at 2.03 Å and 1 Sn at 2.11 Å", "O2": "3 Pt (1 at 2.03 and 2 at 2.04 Å)", "O3": "1 Pt at 2.02 Å and 2 Sn at 2.08 Å"}, "shortest_distances_of_other_pairs_Å": {"Pt–Pt": 3.11, "Sn–Sn": 3.15, "Pt–Sn": 3.16}, "lowest_mixture_of_other_formulas": [{"formula": "PtO2", "space_group": "Pnnm", "share_of_atoms": 0.667, "formation_energy_eV_per_atom": -0.671, "structure_is_from": "the Materials Project"}, {"formula": "SnO2", "space_group": "P4_2/mnm", "share_of_atoms": 0.333, "formation_energy_eV_per_atom": -1.953, "structure_is_from": "the Materials Project"}], "energy_above_that_mixture_meV_per_atom": 116}, "structure": {"cell": {"a": 12.331, "b": 3.149, "c": 5.572, "beta": 92}, "sites": [["Pt", "4i", 0.3331, 0, 0.6625], ["Sn", "2a", 0, 0, 0], ["O", "4i", 0.1658, 0, 0.1089], ["O", "4i", 0.1727, 0, 0.57], ["O", "4i", 0.4928, 0, 0.7556]], "relaxed_in": "r²SCAN+rVV10", "before_relaxation": {"source": "a calculated one from the Alexandria database", "space_group": "C2/m", "cell": {"a": 13.32, "b": 3.191, "c": 6.139, "beta": 99.64}, "sites": [["Pt", "4i", 0.3328, 0, 0.6636], ["Sn", "2a", 0, 0, 0], ["O", "4i", 0.1607, 0, 0.1233], ["O", "4i", 0.1785, 0, 0.5529], ["O", "4i", 0.487, 0, 0.7692]]}}, "notes_on_the_results": {"notes": ["Through its 6 O, Pt shares edges with 4 Pt and 2 Sn. Through its 6 O, Sn shares edges with 4 Pt and 2 Sn.", "The strongest bonds, judged by their lengths, form layers, and the shortest contact between those is O–O at 2.86 Å.", "No moments survive from a start with parallel spins.", "The band gap is indirect, from a point near k = (0.67, 0.03, 0.11) to Γ. The least direct gap lies at Γ. Here k is in the reciprocal axes of the conventional cell."]}, "run_times": {"relaxation_and_ground_state": ["The learned potential PET-MAD, first guess at the structure, which DFT may not use (9 atoms): 15 s on 4 vCPUs (AMD EPYC).", "Our DFT code, r²SCAN+rVV10 single point, 2 runs (9 atoms): 7 s (60 k-points) and 8 s (80 k-points, spin-polarised) on 4 vCPUs (AMD EPYC).", "Our DFT code, r²SCAN+rVV10 relaxation (9 atoms, 80 k-points, 8 steps): 11 s on 4 vCPUs (AMD EPYC).", "Our DFT code, r²SCAN+rVV10 relaxation (9 atoms, 360 k-points, 2 steps): 8 s on 16 vCPUs (AMD EPYC).", "Our DFT code, r²SCAN+rVV10 single point with band energies (9 atoms, 80 k-points, bands at 139 k-points): 8 s on 16 vCPUs (AMD EPYC).", "Our DFT code, r²SCAN+rVV10 single point with band energies (9 atoms, 80 k-points, bands at 20 k-points): 11 s on 4 vCPUs (AMD EPYC).", "Our DFT code, r²SCAN+rVV10+SOC single point with band energies (9 atoms, 60 k-points, bands at 12 k-points): 6 s on 16 vCPUs (AMD EPYC).", "Together these used 9.3 vCPU-minutes."]}}